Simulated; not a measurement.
{"title": "F• breaking the Si–Ge back bond of (*Ge)₂SiF₂, from the Si side, on Si(100)-(2×1), with one F on each dimer atom (after 1 F₂)", "sort": "a radical's attack on a back bond", "process": "chemical etching, by neutral molecules or atoms in a vacuum, with no ions, light or solvent", "equation": "(*Ge)₂SiF₂ + F(g) → (*Ge)SiF₃ + *Ge•", "notation": "A star marks an atom that is bound to the rest of the solid, a dot a dangling bond, and (g) one molecule or atom in the gas.", "surface": "Si(100)-(2×1), with one F on each dimer atom. Ge took the place of two of the Si atoms that bind the reacting atom to the solid. The surface had already been through (*Ge)₂(*SiF)SiF + F₂(g) → (*Ge)₂SiF₂ + *SiF₂. Each earlier step gave the lowest such product that a search found, whatever its barrier.", "molecules": ["F, fluorine atom"], "series": [{"series": "A radical breaks one of a surface atom's bonds (the etchant: F; the surface: Si(100)-(2×1), with one F on each dimer atom; the site: 1; the atom's end groups: F₂; the atom's bonds to the solid: 2; the atom that the radical attacks: the reacting one; the earlier steps: 1 × F₂; the kind of bond: one to the solid)", "what_changes": "the atom's replaced neighbours, and where an atom has unlike bonds the one that breaks", "here": "2 Ge, bond to *Ge (a back bond)"}, {"series": "A radical breaks one of a surface atom's bonds (the etchant: F; the surface: Si(100)-(2×1), with one F on each dimer atom; the site: 1; the atom's end groups at first: F; the atom that the radical attacks: the reacting one; the atom's replaced neighbours: 2 Ge; the kind of bond: one to the solid; the earlier steps' gas: F₂)", "what_changes": "the number of earlier steps on that atom, and where an atom has unlike bonds the one that breaks", "here": "1, (*Ge)₂SiF₂, bond to *Ge (a back bond)"}, {"series": "A radical breaks one of a surface atom's bonds (the etchant: X; the surface: Si(100)-(2×1), with one X on each dimer atom; the site: 1; the bond: to *Ge (a back bond); the atom's end groups: X₂; the atom's bonds to the solid: 2; the atom that the radical attacks: the reacting one; the earlier steps: 1 × X₂; the atom's replaced neighbours: 2 Ge)", "what_changes": "the halogen X", "here": "F"}], "method": {"slab": "The slab was cut from the bulk crystal, with 7 atomic layers and an H-capped back. The lowest 2 layers and their H are held. For this record DFT relaxed all but the 32 held atoms of the slab's 82 (Ge₂Si₅₄H₁₆F₁₀), in a periodic cell of 10.87 by 10.87 Å at 90° (1.18 nm²) that is 25 Å high.", "dft": "Plane-wave PAW DFT, with a cutoff of 570 eV (around which the plane waves fade out), a 2×2 mesh of k-points shifted from Γ by 0.5 and 0.5 of a step, Gaussian smearing of 0.01 eV and a dipole correction. Each gas is one molecule in a box, at the same cutoff. Structures were converged on r²SCAN+rVV10's own forces, to 0.03 eV/Å unless a doubt says otherwise, by our optimiser, in which a learned potential only chooses the next point. Each energy is then a single point with a search for lower electronic states, magnetic ones included. The values in HSE06-D3(BJ), rev-vdW-DF2 and RPBE are such single points on r²SCAN+rVV10's structures, and not those methods' own minima or saddles. RPBE has no dispersion term, so can put a state that dispersion binds, as it does a large adsorbed molecule, far too high.", "search": "Paths were searched with the potential PET-MAD (PET-MAD-S 1.6, learned from r²SCAN without spin), with D3(BJ) added. From 2 choices of reacting atoms it relaxed 98 poses with the bonds half made, tried to climb from 4 of them to saddles, and drove the bonds from 10 other starts, and found 12 paths, repeats included. The lowest paths, if any, were then tried in DFT. A lower path, or another reaction altogether, may exist. Any barrier between the gas and the path's start wasn't searched for in DFT. Beside those counts, a second search from 24 new starts, with another learned potential, offered DFT one further path. Paths that begin after some other reaction were refused. The lowest product was also sought by a second search, from new starts. Products with no other broken bond were also sought from every side of the bond. The searches for paths gave DFT none of this step. In a further try DFT led the etchant to the bond along 5 open lines, which PET-MAD had helped to choose. On a line, one of the etchant's atoms was held near points 0.2 Å apart while the rest relaxed roughly, and was then let go. Saddles were sought freely from the humps of any line that ended as asked. Of 5 starts, 5 gave the step's new bonds with no other change, and none took the etchant to another atom or bond. The path that is given came from that try.", "clusters": "A value “on a cluster” is the slab's in HSE06-D3(BJ), plus the named method's less HSE06-D3(BJ)'s on H12F3Ge2Si4, which is cut from each structure around the reacting atoms, with H on its 12 cut bonds. A gas is its own cluster. Those runs are the DFT code's, all-electron and scalar-relativistic, with the functionals in x2c-TZVPPall with added diffuse functions, and with no counterpoise correction. CCSD(T) is on restricted Hartree–Fock orbitals, with a frozen core and frozen natural orbitals, in x2c-TZVPPall, and MP2 adds the step to x2c-QZVPPall with diffuse functions, without extrapolating. Whatever the cluster leaves out, such as most of a molecule's binding by dispersion, stays the hybrid's. As a test of the cut, the change from r²SCAN+rVV10 to HSE06-D3(BJ) in the reaction energy differs by 0.04 eV between cluster and slab, or 1% of that value.", "zero_point_terms": "They are harmonic, from the vibrations of 9 atoms at and around the reacting bonds, with all the others held.", "warnings": "The optimiser's points go through the program's interface for dynamics, which can warn of a trajectory's energy whenever the search jumps to an unrelated structure. A real change of electronic state at a given structure shows against its single point, and is then listed as a doubt."}, "known_errors": ["For five abstractions of H from silanes and germane by H or Br atoms in the gas, whose measured activation energies are 0.03 to 0.22 eV, r²SCAN+rVV10 and HSE06-D3(BJ) gave no barrier, and CCSD(T) on r²SCAN+rVV10's paths was 67% too low, so all missed our mark. The highest step of one atom's removal didn't predict the measured activation energies of eight whole etches of Si and SiO₂, and missed our mark. Three of those, all by halogens or their atoms, had a stage for which no path to a stable product was found, and the other five were off by 0.8 eV on average (about 80%).", "In a random 44 steps with a whole barrier, a harder search from another seed moved that by a mean 0.04 eV (3%), and lowered no highest saddle by over 0.05 eV, but in two it found only a barrier 0.3 or 0.5 eV (5 or 48%) higher. Of eight with a partial or stray path, it lowered one by 1.05 eV (75% of those barriers' mean). Of 11 with no barrier, it gave a saddle in one. ", "Energies are electronic ones, extrapolated to no smearing, with no zero-point, thermal or entropy terms and no spin–orbit coupling. They hold for this slab and coverage, and the slab's size wasn't varied for this case.", "A surface that earlier steps prepared may not be in its lowest form. "], "doubts": ["Semilocal DFT spreads an unpaired electron too widely, which usually lowers a radical's barriers, and can remove them.", "Some of these results are doubtful; see the notes after them."], "reacting_bonds": {"mechanism_searched": "The radical binds to the reacting Si atom, and the bond parts. An attack on the bond's other atom is another step.", "site_and_mechanism": "directly", "bonds_to_form": ["Si49–F83"], "bonds_to_break": ["Si49–Ge41"]}, "outcome": "No barrier was found along this path. DFT followed it to the reacted state. It starts 0.23 eV below the reactants apart, with the gas's nearest atom 3.1 Å from one of the surface's. The etchant was led in along one line, and was let go 2.1 Å from the atom at which it was aimed. From any point to a later one the energy rose by no more than 0.01 eV. A free etchant may well be drawn to another atom first.", "values": [{"quantity": "barrier from the path's start to its end", "definition": "No saddle was found, in r²SCAN+rVV10. The other methods didn't test that.", "eV": {"r²SCAN+rVV10": 0.0}}, {"quantity": "reaction energy", "definition": "The energy of the path's end less that of the reactants apart. It's negative where the step releases energy. The product is the minimum in which this path ends, and may not be the lowest.", "eV": {"r²SCAN+rVV10": -4.22, "CCSD(T) on a cluster": -4.09, "HSE06-D3(BJ)": -3.96, "rev-vdW-DF2": -4.33, "RPBE": -3.95, "ωB97M-V on a cluster": -4.14}, "agreement": "The slab's 3 methods with dispersion agree on the sign, and span 0.37 eV, or 9% of r²SCAN+rVV10's value. RPBE, without dispersion, has the same sign as r²SCAN+rVV10.", "zero_point_term_to_add_eV": {"r²SCAN+rVV10": 0.07}}], "notes": ["A separate search over sites and conformers found no product of this equation alone that lies more than 0.05 eV below this path's.", "rev-vdW-DF2's values are less sure, since the program warned of the path's end (changed spin)."], "states": {"about": "All of these are r²SCAN+rVV10's, unless a key names another method. An atom's number is its place in the cell, and a bonded neighbour is any atom within about 1.3 times the sum of the covalent radii, which at a saddle can be a mere contact. Energies count from the surface before the step, with any arriving gas far away. Bader's charges are left out where their basins were doubtful, and on a slab with covalent bonds between like atoms, where their signs can mislead. Löwdin's are on another scale, and are too positive by the electrons that their orbitals miss, as their mean shows. Atoms' moments are Hirshfeld's. A slab's gap and edges are those of the whole thin slab at its k-points, surface states and underside included, so they aren't the material's own. Those points omit Γ, so they can overstate even the slab's gap, and serve only to compare states. The dipole is the whole cell's, and is positive where its positive end is on top.", "in_order": [{"state": "the surface before the step", "is": "a minimum", "lengths_Å": {"Si49–Ge41": 2.37}, "bonded_neighbours_Å": {"Ge41": "Si49 2.37, Si50 2.39, Si37 2.39, Si34 2.41", "Si49": "F81 1.58, F73 1.60, Ge48 2.37, Ge41 2.37"}, "loewdin_charges_e": {"Ge41": -0.21, "Si49": 1.3, "mean of all atoms": 0.04}, "gap_eV": {"r²SCAN+rVV10": 1.45, "HSE06-D3(BJ)": 1.9}, "band_edges_from_the_vacuum_eV": {"r²SCAN+rVV10": {"highest_filled": -6.67, "lowest_empty": -5.22}, "HSE06-D3(BJ)": {"highest_filled": -7.05, "lowest_empty": -5.15}}, "dipole_e_Å": -1.0}, {"state": "the arriving gas", "is": "an atom of F", "bonded_neighbours_Å": {"F83": "none"}, "loewdin_charges_e": {"F83": 0.0, "mean of all atoms": 0.0}, "moments_muB": {"molecule": 1.0, "F83": 1.0}}, {"state": "the path's start", "is": "no minimum, but the outer end of the line along which the etchant was led", "energy_eV": -0.23, "lengths_Å": {"Si49–F83": 3.8, "Si49–Ge41": 2.38}}, {"state": "the path's end", "is": "a minimum", "energy_eV": -4.22, "lengths_Å": {"Si49–F83": 1.58, "Si49–Ge41": 3.7}, "bonded_neighbours_Å": {"Ge41": "Si37 2.36, Si50 2.37, Si34 2.38", "Si49": "F81 1.57, F83 1.58, F73 1.58, Ge48 2.37", "F83": "Si49 1.58"}, "loewdin_charges_e": {"Ge41": -0.09, "Si49": 1.72, "F83": -0.46, "mean of all atoms": 0.04}, "moments_muB": {"cell": 1.0, "Ge41": 0.48}, "gap_eV": {"r²SCAN+rVV10": 0.64, "HSE06-D3(BJ)": 1.01}, "dipole_e_Å": -1.0}]}, "structures": {"about": "Positions in Å of the reacting groups and the atoms that hold them, with the vacuum along +z. The minima and saddles are r²SCAN+rVV10's. The slab is periodic in its plane, so two bonded atoms may be printed a cell apart.", "the path's start": "Si34 2.72 8.19 12.43; Si37 5.42 5.40 12.30; Ge41 4.15 6.79 13.76; Ge48 1.36 4.01 13.77; Si49 2.56 5.60 15.06; Si50 5.99 7.68 14.99; F73 1.47 6.71 15.42; F81 3.12 5.07 16.43; F83 0.73 5.32 18.38", "the path's end": "Si34 2.69 8.16 12.43; Si37 5.45 5.40 12.25; Ge41 4.16 6.76 13.68; Ge48 1.35 4.04 13.81; Si49 1.56 5.25 15.84; Si50 5.95 7.63 14.98; F73 2.14 6.72 15.80; F81 2.25 4.49 17.02; F83 0.03 5.44 16.20"}, "notes_on_the_results": {"doubts": ["A lower electronic state turned up at the path's end, and was relaxed there. The path itself was followed in a higher one."]}, "run_times": ["r²SCAN+rVV10 relaxation, with the learned potential PET-MAD choosing the steps, 17 runs (80 to 83 atoms): 61 to 2,345 s each on 16 vCPUs (AMD EPYC, Intel Xeon).", "r²SCAN+rVV10 single point, with a search for lower electronic states, 19 runs (80 to 83 atoms): 60 to 2,205 s each on 16 vCPUs (AMD EPYC, Intel Xeon).", "search for the lowest product with the learned potential PET-MAD and D3(BJ), 3 runs (82 to 83 atoms): 140 to 226 s each on 16 vCPUs (AMD EPYC).", "r²SCAN+rVV10 relaxation of a molecule in the DFT code, with the learned potential PET-MAD choosing the steps, 2 runs (1 to 2 atoms): 16 to 19 s each on 8 vCPUs (AMD EPYC).", "r²SCAN+rVV10 single point of a molecule in the DFT code, with a search for lower electronic states, 2 runs (1 to 2 atoms): 18 to 22 s each on 8 vCPUs (AMD EPYC).", "relaxations with the learned potential PET-MAD and D3(BJ) (82 atoms): 181 s on 8 vCPUs (AMD EPYC).", "search for the step's paths with the learned potential PET-MAD and D3(BJ), 2 runs (83 atoms): 238 to 1,119 s each on 16 vCPUs (AMD EPYC).", "starts for a second search with the learned potential PET-MAD and D3(BJ), 2 runs (83 atoms): 100 to 297 s each on 8 vCPUs (AMD EPYC, Intel Xeon).", "searches for saddles and their ends with a learned potential, and not DFT, 2 runs (83 atoms): 13 to 29 s each on one shared H100.", "single points on a second search's paths with the learned potential PET-MAD and D3(BJ) (83 atoms): 34 s on 4 vCPUs (AMD EPYC).", "r²SCAN+rVV10 search for saddles and their ends in the DFT code, with the learned potential PET-MAD choosing the steps, 2 runs (83 atoms): 747 to 7,428 s each on 16 vCPUs (AMD EPYC).", "rev-vdW-DF2 single point of a molecule in the DFT code, with a search for lower electronic states (1 atoms): 17 s on 8 vCPUs (AMD EPYC).", "RPBE single point of a molecule in the DFT code, with a search for lower electronic states (1 atoms): 8 s on 8 vCPUs (AMD EPYC).", "HSE06-D3(BJ) single point of a molecule in the DFT code, with a search for lower electronic states (1 atoms): 10 s on 8 vCPUs (AMD EPYC).", "rev-vdW-DF2 single point, with a search for lower electronic states, 4 runs (82 to 83 atoms): 59 to 147 s each on 16 vCPUs (AMD EPYC, Intel Xeon).", "RPBE single point, with a search for lower electronic states, 4 runs (82 to 83 atoms): 53 to 78 s each on 16 vCPUs (AMD EPYC).", "HSE06-D3(BJ) single point, with a search for lower electronic states, 3 runs (82 to 83 atoms): 14 to 16 s each on one H200.", "r²SCAN+rVV10 force constants by finite differences in the DFT code, 5 runs (82 to 83 atoms): 420 to 1,420 s each on 16 vCPUs (AMD EPYC, Intel Xeon).", "r²SCAN+rVV10 force constants by finite differences in the DFT code (1 atoms): 24 s on 8 vCPUs (AMD EPYC).", "search for open lines to the bond with the learned potential PET-MAD and D3(BJ) (83 atoms): 859 s on 16 vCPUs (AMD EPYC).", "r²SCAN+rVV10 search for a direct attack in the DFT code, with the learned potential PET-MAD choosing the steps, 5 runs (83 atoms): 1,628 to 3,748 s each on 16 vCPUs (AMD EPYC, Intel Xeon).", "first guesses at the step's saddles with the learned potential PET-MAD and D3(BJ) (83 atoms): 136 s on 16 vCPUs (AMD EPYC).", "relaxations with a learned potential, and not DFT (83 atoms): 8 s on one shared H100.", "checks of the proposed structures with the learned potential PET-MAD and D3(BJ) (83 atoms): 13 s on 8 vCPUs (AMD EPYC).", "search for an intact product with the learned potential PET-MAD and D3(BJ) (83 atoms): 261 s on 16 vCPUs (Intel Xeon).", "HSE06-D3(BJ) single point, with a search for lower electronic states (83 atoms): 492 s on 16 vCPUs (Intel Xeon).", "single points of a molecule or a capped cluster in HSE06-D3(BJ), ωB97M-V, r²SCAN+rVV10, in a triple-zeta basis, in the DFT code, 3 runs (1 to 21 atoms): 3 to 46 s each on 8 vCPUs (AMD EPYC, Intel Xeon).", "CCSD(T) of a molecule or a capped cluster in a triple-zeta basis, with MP2 in a quadruple-zeta one, in the DFT code, 2 runs (20 to 21 atoms): 48 to 810 s each on 32 vCPUs (AMD EPYC, Intel Xeon).", "CCSD(T) of a molecule or a capped cluster in a triple-zeta basis, with MP2 in a quadruple-zeta one, in the DFT code (1 atoms): 5 s on 8 vCPUs (AMD EPYC)."]}